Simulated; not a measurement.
{"formula": "Ca2Cu5Ga5", "space_group": "Pmmm", "property": "electric field gradients and quadrupole couplings", "method": {"name": "r²SCAN", "program": "dft", "known_error": "In our tests on 74 crystals, 83 quadrupole couplings of various elements lay typically 10% from the measured ones, and within 25% four times in five, though small ones can be far off."}, "notes": ["The gradients are for atoms at rest. Vzz is the tensor's principal value of largest size. A coupling is the size of eQVzz/h, for the isotope's tabulated quadrupole moment Q (Stone, IAEA, INDC(NDS)-0833, 2021). A site's number counts its element's sites in the structure's order."], "caution": "Some of these results are doubtful; see the notes after them.", "values": {"sites": {"Ca1": {"Vzz_1e21_V_per_m2": -0.45, "asymmetry": 0.78, "isotope": "43Ca", "quadrupole_coupling_size_MHz": 0.443, "highest_NQR_line_MHz": 0.089}, "Ca2": {"Vzz_1e21_V_per_m2": 0.94, "asymmetry": 0.45, "isotope": "43Ca", "quadrupole_coupling_size_MHz": 0.928, "highest_NQR_line_MHz": 0.195}, "Cu1": {"Vzz_1e21_V_per_m2": -1.42, "asymmetry": 0.67, "Vzz_axis": "along c", "isotope": "63Cu", "quadrupole_coupling_size_MHz": 7.53, "highest_NQR_line_MHz": 4.04}, "Cu2": {"Vzz_1e21_V_per_m2": -1.79, "asymmetry": 0.31, "Vzz_axis": "at 64° to its shortest bond (to Ga)", "isotope": "63Cu", "quadrupole_coupling_size_MHz": 9.52, "highest_NQR_line_MHz": 4.83}, "Ga1": {"Vzz_1e21_V_per_m2": -4.16, "asymmetry": 0.43, "isotope": "69Ga", "quadrupole_coupling_size_MHz": 17.2, "highest_NQR_line_MHz": 8.86}, "Ga2": {"Vzz_1e21_V_per_m2": -7.51, "asymmetry": 0.0, "isotope": "69Ga", "quadrupole_coupling_size_MHz": 31.1, "highest_NQR_line_MHz": 15.5}, "Ga3": {"Vzz_1e21_V_per_m2": -6.82, "asymmetry": 0.58, "isotope": "69Ga", "quadrupole_coupling_size_MHz": 28.2, "highest_NQR_line_MHz": 14.9}}}, "structure": {"cell": {"a": 3.999, "b": 5.246, "c": 9.329}, "sites": [["Ca", "1a", 0, 0, 0], ["Ca", "1g", 0, 0.5, 0.5], ["Cu", "1d", 0.5, 0, 0.5], ["Cu", "4v", 0.5, 0.2471, 0.2518], ["Ga", "1f", 0.5, 0.5, 0], ["Ga", "2q", 0, 0, 0.3344], ["Ga", "2r", 0, 0.5, 0.1857]], "relaxed_in": "r²SCAN", "starting_structure": "a calculated one from the Alexandria database"}, "ground_state": {"method": "r²SCAN", "program": "dft", "energy_above_hull_meV_per_atom": 52, "magnetic_order": "none"}, "notes_on_the_results": {"notes": ["At Cu1, a coarser mesh of k-points changes the gradient by 6%.", "By Löwdin's projections, Cu1's d orbitals hold 9.73 electrons, and dxy + dx²−y² − (dxz + dyz)/2 − dz² is +0.02, with z along the axis of Vzz; Cu2's d orbitals hold 9.71 electrons, and dxy + dx²−y² − (dxz + dyz)/2 − dz² is −0.03, with z along the axis of Vzz. These counts move charge from anions to cations, so they compare only between sites with like neighbours, and to about 0.03 electron. A positive imbalance makes Vzz more positive, but uneven p orbitals, which aren't counted, often outweigh it.", "At Ca1, Ca2, Ga1, Ga2 and Ga3, a coarser mesh of k-points may change the gradient by up to a quarter, or by 0.04 × 10²¹ V/m² where it is small."]}, "run_times": {"this_property": ["r²SCAN single point with electric field gradients (12 atoms, 960 k-points): 20 s on 16 vCPUs (AMD EPYC).", "r²SCAN single point with electric field gradients (12 atoms, 448 k-points): 38 s on 4 vCPUs (AMD EPYC).", "r²SCAN single point (12 atoms, 448 k-points): 62 s on 4 vCPUs (AMD EPYC).", "Together these used 12 vCPU-minutes."]}}